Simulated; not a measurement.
{"formula": "Ba4Ge3S9Cl2", "space_group": "P6_3", "property": "relaxed structure and ground state", "method": {"name": "rev-vdW-DF2", "program": "VASP 6.6.1", "in_general": "The crystal is relaxed with density functional theory in VASP, a plane-wave PAW code, using rev-vdW-DF2, a nonlocal van der Waals functional, with spin. DFT starts from a learned potential's guess (PET-MAD or PET-OMat) where that lies near the starting structure, and from the starting structure too where the guess goes far. A few collinear magnetic orders are tried wherever a moment survives, and the relaxation keeps the starting symmetry unless such an order lowers it. All this is at 0 K, for perfectly ordered crystals, without zero-point energy, spin–orbit coupling or a Hubbard U. VASP gives the energies, forces and stresses, and our own optimiser moves the atoms and the cell, with the stress corrected for the finite cutoff."}, "structure": {"cell": {"a": 9.794, "c": 12.043}, "sites": [["Ba", "2b", "1/3", "2/3", 0], ["Ba", "6c", 0.0752, 0.3291, 0.6838], ["Ge", "6c", 0.1138, 0.4448, 0.3524], ["S", "6c", 0.0733, 0.7568, 0.9402], ["S", "6c", 0.084, 0.4232, 0.1718], ["S", "6c", 0.1125, 0.664, 0.4172], ["Cl", "2a", 0, 0, 0.22], ["Cl", "2b", "1/3", "2/3", 0.7407]], "relaxed_in": "rev-vdW-DF2", "starting_structure": "a measured one from the Crystallography Open Database", "before_relaxation": {"space_group": "P6_3", "cell": {"a": 9.82, "c": 12.054}, "sites": [["Ba", "2b", "1/3", "2/3", 0], ["Ba", "6c", 0.0785, 0.329, 0.6831], ["Ge", "6c", 0.1159, 0.4481, 0.3511], ["S", "6c", 0.0699, 0.7499, 0.9385], ["S", "6c", 0.0866, 0.4256, 0.173], ["S", "6c", 0.1166, 0.6652, 0.4149], ["Cl", "2a", 0, 0, 0.2071], ["Cl", "2b", "1/3", "2/3", 0.7396]]}}, "values": {"volume_Å3_per_atom": 27.79, "density_g_per_cm3": 3.74, "formation_energy_eV_per_atom": -1.484, "band_gap_eV": 2.39, "least_direct_gap_eV": 2.43, "magnetic_order": "none"}, "measured": ["Measured at an unlisted temperature: a = 9.820 Å and c = 12.054 Å (Liu et al., Dalton Transactions, 2017; COD 7041862). The relaxed volume is 0.6% smaller. In the measured cell, the relaxed fractional coordinates put every atom within 0.14 Å of its measured place."], "notes_on_the_results": {"notes": ["Relaxed Ba₄Ge₃S₉Cl₂: space group P6_3, 36 atoms in the primitive cell, 27.79 Å³ per atom, 3.74 g/cm³", "Neighbours: Ba1 has 1 Cl at 3.12 Å and 6 S (3 at 3.17 and 3 at 3.18 Å) [3 more S at 4.05 Å]. Ba2 has 2 Cl at 2.96 and 3.07 Å and 7 S at 3.19 to 3.90 Å [1 more S at 4.47 Å]. Ge has 4 S (1 at 2.18, 1 at 2.19 and 2 at 2.29 Å) [GeS₄ tetrahedron, angles 102 to 115°]. S1 has 1 Ge at 2.18 Å and 3 Ba (1 at 3.17, 1 at 3.19 and 1 at 3.53 Å). S2 has 1 Ge at 2.19 Å and 4 Ba at 3.18 to 3.54 Å. S3 has 2 Ge at 2.29 Å (109° apart) and 2 Ba at 3.38 and 3.90 Å. Cl1 has 3 Ba at 2.96 Å. Cl2 has 4 Ba (3 at 3.07 and 1 at 3.12 Å). The shortest Ge–Ge distance is 3.74 Å.", "Formation energy: −1.484 eV per atom, from bcc Ba (space group Im-3m), Ge (space group Fd-3m), orthorhombic S₈ (space group Fddd) and Cl₂ molecules.", "Magnetism: no moments survive from a start with parallel spins.", "Band gap (rev-vdW-DF2): 2.39 eV, indirect, from M to Γ. The least direct gap is 2.43 eV, at Γ."]}, "run_times": {"this_calculation": ["The learned potential PET-MAD, first guess at the structure, which DFT may not use (36 atoms): 14 s on 4 vCPUs (AMD EPYC).", "VASP, rev-vdW-DF2 single point, 2 runs (36 atoms): 4.4 min (2×2×2 k-mesh, spin-polarised, light settings) and 21 min (3×3×3 k-mesh) on 32 vCPUs (AMD EPYC).", "The learned potential PET-OMat, finite-difference Hessian to precondition DFT's relaxation (36 atoms): 13 s on 4 vCPUs (AMD EPYC).", "VASP, rev-vdW-DF2 relaxation (36 atoms, 2×2×2 k-mesh, 4 steps): 9.0 min on 32 vCPUs (AMD EPYC).", "VASP, rev-vdW-DF2 single point with band energies (36 atoms, 18 k-points, bands at 63 k-points): 19 min on 32 vCPUs (AMD EPYC).", "Together these used 29 vCPU-hours."]}}